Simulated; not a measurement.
{"title": "A matched pair for the selective deposition of Mo: MoOCl₄, with aniline as the inhibitor, on TiN(100) and on SiO₂", "precursor": "MoOCl₄ [tetrachlorooxomolybdenum]", "inhibitor": "aniline", "co-reactant": "H₂ [hydrogen]", "series": ["Selective deposition: each precursor, after aniline, on two surfaces. The first is bare TiN(100), and the second is amorphous SiO₂ with 4.1 OH per nm²", "Selective deposition: MoOCl₄ [tetrachlorooxomolybdenum], after each inhibitor, on two surfaces. The first is bare TiN(100), and the second is amorphous SiO₂ with 4.1 OH per nm²"], "method": "Plane-wave PAW DFT, on periodic slabs. Learned potentials quenched any glass and proposed the poses and paths, and r²SCAN+rVV10 refined the lowest, so it gives the structures, bond lengths and charges. The other functionals' energies are single points on those structures, with hybrids only where the slab has a gap. A lower pose or path may exist, and only a few sorts of first reaction were searched. On a layer those were up to three sorts at what is left of the surface, and one attack on the inhibitor.", "known_errors": "Such calculations failed our test of whether they predict a measured selectivity. A kinetic rule, which we fixed beforehand, turned their energies into a call of growth on one surface, on the other, or with no selectivity. It was right for 22 of 50 published cases (44%), where always saying “no selectivity” is right for 25. Of the 25 selective cases it got 6 and had 3 backwards, and it called 9 of the other 25 selective. Where all the functionals agreed it was right for 19 of 38. On 24 further cases it got 11, as does that same guess. This tests the slabs, the energies and that rule together, and says nothing of any one energy's accuracy. The simpler comparisons of rates that are given here weren't tested themselves, and neither they nor the methods' agreement should be read as a forecast of whether or where a film grows. Each surface is one small, ideal patch, which is taken to stay as it is. A rate is that of the most reactive site that was found, however scarce, so a face with few such sites can seem as reactive as one with many. Steps, grain boundaries, dirt, later reactions, the precursor's decomposition in the gas and the growth of nuclei are left out, so a ratio of first steps' rates isn't a film's selectivity. This method's transition states missed our check against measurements: r²SCAN+rVV10 put 18 of 19, mostly of small molecules on silicon and metals, lower against the gas than experiments do, and was off by 0.38 eV on average (76% of their mean size, or 3.7 decades in a rate at 250 °C), and rev-vdW-DF2 by 0.30 eV (59%). A second check judged r²SCAN+rVV10's mean errors by pass marks that we fixed beforehand. Its measurements are mostly of small molecules, and its desorptions mostly of weakly bound ones, near 200 K. The 55 free-energy barriers to desorption from metals were 22% off, mostly too high, which passes, but is no better than guessing one value for all (rev-vdW-DF2 was 30% off, mostly too low, and misses). Without Au and Ag r²SCAN+rVV10's error is 32%, which would miss. The 31 on bare oxides and graphite were 18% off, which passes (rev-vdW-DF2 was 29% off, and misses). The 20 prefactors of desorption were 1.5 decades off, mostly too high, which only just passes, but is no better than guessing one value for all. The 16 free-energy barriers to a first reaction on metals were 26% off, mostly too low, which misses (rev-vdW-DF2 was 26% off, mostly too low, and misses). The 14 free-energy barriers to a layer's decomposition on metals were 51% off, mostly too high, which misses, and is no better than guessing one value for all (rev-vdW-DF2 was 50% off, and misses). The worst was four times too high, in a perfect layer that left its fragments no free site, and 3 more layers gave no value. The 10 chances that a precursor reacts at a collision were 4.2 decades off, too high in 8, which misses, and is no better than guessing one value for all (rev-vdW-DF2 was 4.0 decades off, too high in 8, and misses). About half of those references are our estimates from the dose that saturates a face, whereas the calculation is for its best site. The 12 chances that H₂ or CH₄ reacts at a collision with a metal were 1.6 decades off, too high in 12, which passes (rev-vdW-DF2 was 1.0 decades off, too high in 10, and passes). The 43 full layers' densities were 27% off, which misses. On metals the outcome was right for 42 of 43 molecules that react on heating, and 18 of 27 that leave whole, which misses. Another 5 of its slowest cases hadn't ended. No rate was checked for a precursor of Mo, Ru or Hf, on a native oxide, or for any precursor on a layer. The SiO₂ slab isn't in its lowest form. The values here count from the slab as it was prepared, unless they say otherwise.", "definitions": "Energies are electronic ones, in eV, with no zero-point term. A binding energy, a top and a reaction energy count from the surface and the molecule apart, and are negative where they lie lower. A reaction's top is its highest saddle, or what stands in for one, and its products may lie higher still. Its barrier is that top above the whole molecule's bound state, as it's given. No barrier was searched between that state and the gas or a path's start, so the desorption barrier is taken as the binding's size. A reaction's values are those of the site where its path was followed, and its product may lie lower at another. A table of the fastest reaction's rates takes each method's own fastest at each temperature. But on a layer each reaction's way in from the gas was followed too, and gives the top where it's the harder step. A layer's loss counts from the intact layer, with any co-reactant apart. It's that of one of the better-held molecules, so a weaker one may go sooner, and the last ones later. A method that has no value for it is given r²SCAN+rVV10's in the fates. Those and the uptakes are a freshly dosed layer's, before any co-reactant. A star marks what is bound to the surface, and ·H a molecule or ligand that has taken up a hydrogen.", "rates": {"about": "Rates are by transition-state theory, from each named method's energies on r²SCAN+rVV10's structures, with a value for each temperature. The spread is the range of the methods' logarithms. rev-vdW-DF2 and optB88-vdW are close kin, so their agreement shows little. Gases are ideal, with their translation, rigid rotation, symmetry number and spin. Calculated vibrations are r²SCAN+rVV10's harmonic ones, of the whole molecule and of the surface's light atoms that it engages. A small imaginary one counts as real, and any under 50 cm⁻¹ is raised to that. Vibrations from the clean face are r²SCAN+rVV10's harmonic ones for the same sort of state without the inhibitor, so they leave out any entropy that crowding takes. Estimated vibrations come from a rule of ours, which turns a gas's rigid motions into soft vibrations and is fitted to calculated ones, so their prefactors are only typical ones. On 919 calculated states, most of them outside that fit, it misses the free energy's thermal part by 12% on average (about 13-fold in a rate at 280 °C), and by far more with bulky ligands, so it's shifted to match a like calculated state where there is one. Every site is taken to cover 0.2 nm², to match the calculated one, to ignore its neighbours and to trap each molecule that strikes it while it's empty. Desorption follows from that by detailed balance. “At once” marks a constant over kT/h, about 10¹³ s⁻¹, where this theory fails and no spread is given. A reaction's rate is how fast an unreacted site is converted for good, if that were its only reaction. A product can fall back until its by-product leaves, or until a further step uses it up, which is assumed to take a second. Only the time that a site spends unreacted is counted, so a rate can exceed that step's. A layer's group that leaves as a molecule counts as lost only once it's in the gas. An H atom that splits off an arriving molecule on a metal is assumed not to return. The rate includes the wait for a molecule, so it can't exceed the collisions, and methods that all reach that limit may still differ on the barrier. Tunnelling, other conformers and a weakly bound molecule's free gliding are left out, so the spread isn't the whole error. These are single steps on an ideal face, and not rates of growth.", "celsius": [250, 400, 550], "pressures_Pa": {"precursor": 10, "inhibitor": 100, "co-reactant": 100}}, "surfaces": {"TiN(100)": {"is": "bare TiN(100)", "work_function_eV": {"r²SCAN+rVV10": 2.79}}, "SiO₂": {"is": "amorphous SiO₂ with 4.1 OH per nm²", "note": "This is one patch of 1.5 nm² of one glass, whose sites differ from each other and from other patches'. It has strained small rings, and hollows about 5 Å deep.", "slab's_band_edges_from_the_vacuum_eV": {"r²SCAN+rVV10": {"highest_filled": -8.15, "lowest_empty": -1.93}, "HSE06-D3(BJ)": {"highest_filled": -9.09, "lowest_empty": -1.75}}}}, "precursor_on_the_clean_surfaces": {"TiN(100)": {"cell": "1.16 nm², 104 atoms before the gas, 3×3 k-points and 540 eV", "doubts": ["Some of these results are doubtful; see the notes after them."], "whole_molecule": {"held_by": "1 bond between its O and the face's Ti, 3 bonds between its Cl and the face's Ti and 1 bond between its Mo and the face's N", "shortest_distances_Å": {"its O to the face's Ti": 1.75, "its Cl to the face's Ti": 2.41, "its Mo to the face's N": 2.2}, "its_most_stretched_bond": "Mo–O, by 22%", "bader_charge_of_the_bound_molecule_e": -1.71, "binding_energy_eV": {"r²SCAN+rVV10": -6.12, "rev-vdW-DF2": -5.04, "optB88-vdW": -5.32, "spread": "1.08 eV (18%)"}, "vibrations": "calculated", "desorption": {"log10_prefactor_per_second_at_400_C": 18.3, "log10_rate_constant_per_second": {"r²SCAN+rVV10": [-39.4, -26.5, -18.4], "rev-vdW-DF2": [-29.1, -18.5, -11.8], "optB88-vdW": [-31.7, -20.5, -13.5], "spread": [10.3, 8.0, 6.6]}}}, "fastest_reaction_by_r²SCAN+rVV10_at_400_C": {"equation": "MoOCl₄ → MoOCl₃* + Cl*", "doubts": ["Some of these results are doubtful; see the notes after them."], "sort": "scission of its Mo–Cl bond", "lengths_at_its_top_Å": {"Mo–Cl, parting": 3.35}, "bader_charge_of_the_gas's_atoms_at_its_end_e": -2.06, "reaction_energy_eV": {"r²SCAN+rVV10": -6.42, "rev-vdW-DF2": -5.38, "optB88-vdW": -5.67, "spread": "1.04 eV (16%)"}, "vibrations": "calculated", "log10_prefactor_per_second_at_400_C": 12.6, "notes_on_the_results": {"doubts": ["By r²SCAN+rVV10 at 400 °C its product mostly falls back, so its rate rests on the assumed further step, and would be higher if that is quicker."]}}, "notes_on_the_results": {"doubts": ["The bound molecule has a bond far longer than in the gas (Mo–O, by 22%), so it's only loosely called whole."]}}, "SiO₂": {"cell": "1.45 nm², 101 atoms before the gas, 1×1 k-points and 540 eV", "whole_molecule": {"held_by": "1 bond between its Mo and the face's O and 1 hydrogen bond between its Cl and the face's H", "shortest_distances_Å": {"its Mo to the face's O": 2.42, "its Cl to the face's H": 2.36}, "its_most_stretched_bond": "Mo–Cl, by 4%", "bader_charge_of_the_bound_molecule_e": -0.02, "binding_energy_eV": {"r²SCAN+rVV10": -0.96, "rev-vdW-DF2": -0.78, "optB88-vdW": -0.95, "HSE06-D3(BJ)": -0.97, "ωB97M-V": -0.99, "spread": "0.21 eV (22%)"}, "vibrations": "calculated", "desorption": {"log10_prefactor_per_second_at_400_C": 17.2, "log10_rate_constant_per_second": {"r²SCAN+rVV10": [9.2, 11.0, 12.1], "rev-vdW-DF2": [10.9, 12.3, 13.2], "optB88-vdW": [9.3, 11.0, 12.1], "HSE06-D3(BJ)": [9.0, 10.9, 12.0], "ωB97M-V": [8.9, 10.7, 11.9], "spread": [2.0, 1.6, 1.3]}}}, "fastest_reaction_by_r²SCAN+rVV10_at_400_C": {"equation": "O–H* + MoOCl₄ → O–MoOCl₃* + HCl", "doubts": ["Some of these results are doubtful; see the notes after them."], "sort": "exchange of its Cl with the face's O–H", "lengths_at_its_top_Å": {"O–Mo, forming": 3.18}, "reaction_energy_with_the_by_product_in_the_gas_eV": {"r²SCAN+rVV10": 0.03, "rev-vdW-DF2": 0.08, "optB88-vdW": -0.03, "HSE06-D3(BJ)": -0.04, "ωB97M-V": -0.06, "spread": "0.14 eV"}, "the_same_with_the_product_settled_to_a_lower_form_which_the_rates_do_not_use_eV": {"r²SCAN+rVV10": -0.5, "rev-vdW-DF2": -0.35, "optB88-vdW": -0.5, "HSE06-D3(BJ)": -0.54, "ωB97M-V": -0.63, "spread": "0.28 eV (56%)"}, "desorption_barrier_of_the_by_product_eV": {"r²SCAN+rVV10": 0.5, "rev-vdW-DF2": 0.4, "optB88-vdW": 0.44, "HSE06-D3(BJ)": 0.42, "ωB97M-V": 0.36, "spread": "0.14 eV (28%)"}, "vibrations": "calculated", "log10_prefactor_per_second_at_400_C": 13.0, "notes_on_the_results": {"doubts": ["Its top is that of an earlier step, on the one way that DFT traced back from its path's start, and another way might be lower."]}}, "other_reactions": [{"equation": "O–H* + MoOCl₄ → O–MoCl₄(OH)*", "doubts": ["Some of these results are doubtful; see the notes after them."], "r²SCAN+rVV10": {"reaction_energy_eV": -0.13}, "notes_on_the_results": {"doubts": ["At 400 °C its product mostly falls back.", "Its product is only a shoulder just past the saddle, and no settled form of it was found."]}}]}}, "inhibitor_on_the_clean_surfaces": {"TiN(100)": {"cell": "1.16 nm², 104 atoms before the gas, 3×3 k-points and 510 eV", "whole_molecule": {"held_by": "1 bond between its N and the face's Ti", "shortest_distances_Å": {"its N to the face's Ti": 2.37}, "bader_charge_of_the_bound_molecule_e": -0.05, "binding_energy_eV": {"r²SCAN+rVV10": -1.35, "rev-vdW-DF2": -1.16, "optB88-vdW": -1.31, "spread": "0.19 eV (14%)"}, "vibrations": "calculated", "desorption": {"log10_prefactor_per_second_at_400_C": 17.4, "log10_rate_constant_per_second": {"r²SCAN+rVV10": [5.7, 8.3, 9.9], "rev-vdW-DF2": [7.5, 9.7, 11.1], "optB88-vdW": [6.0, 8.6, 10.2], "spread": [1.8, 1.4, 1.2]}}}, "fastest_reaction_by_r²SCAN+rVV10_at_400_C": {"equation": "aniline → NHPh* + H*, by N–H scission, with the H going to the face's N", "doubts": ["Some of these results are doubtful; see the notes after them."], "sort": "scission of its N–H bond at the face's N", "lengths_at_its_top_Å": {"N–H, parting": 1.37, "H–N, forming": 1.25}, "bader_charge_of_the_gas's_atoms_at_its_end_e": -0.31, "reaction_energy_eV": {"r²SCAN+rVV10": -0.71, "rev-vdW-DF2": -0.42, "optB88-vdW": -0.57, "spread": "0.29 eV (41%)"}, "vibrations": "calculated and estimated", "log10_prefactor_per_second_at_400_C": 12.8, "notes_on_the_results": {"doubts": ["By r²SCAN+rVV10 at 400 °C its H could return within a second, so its rate holds only if that H is carried off."]}}, "other_reactions": [{"equation": "aniline → C₆H₆N* + H*, by C–H scission, on the face's metal atoms", "doubts": ["Some of these results are doubtful; see the notes after them."], "r²SCAN+rVV10": {"reaction_energy_eV": -0.55}, "notes_on_the_results": {"doubts": ["Its reaction energy is that of a lower form of the product, to which no way was calculated."]}}, {"equation": "aniline → C₆H₆N* + H*, by C–H scission, with the H going to the face's N", "r²SCAN+rVV10": {"reaction_energy_eV": -0.03}, "notes_on_the_results": {"doubts": ["At 400 °C its product mostly falls back."]}}]}, "SiO₂": {"cell": "1.45 nm², 101 atoms before the gas, 1×1 k-points and 540 eV", "whole_molecule": {"held_by": "1 hydrogen bond between its N and the face's H", "shortest_distances_Å": {"its N to the face's H": 1.73}, "bader_charge_of_the_bound_molecule_e": 0.11, "binding_energy_eV": {"r²SCAN+rVV10": -1.13, "rev-vdW-DF2": -1.03, "optB88-vdW": -1.3, "HSE06-D3(BJ)": -1.16, "ωB97M-V": -1.17, "spread": "0.27 eV (24%)"}, "vibrations": "calculated", "desorption": {"log10_prefactor_per_second_at_400_C": 17.1, "log10_rate_constant_per_second": {"r²SCAN+rVV10": [7.5, 9.6, 11.0], "rev-vdW-DF2": [8.5, 10.4, 11.6], "optB88-vdW": [5.8, 8.4, 9.9], "HSE06-D3(BJ)": [7.2, 9.4, 10.8], "ωB97M-V": [7.1, 9.4, 10.8], "spread": [2.7, 2.0, 1.7]}}}, "fastest_reaction_by_r²SCAN+rVV10_at_400_C": {"equation": "OH* + aniline → NHPh* + H₂O", "doubts": ["Some of these results are doubtful; see the notes after them."], "sort": "condensation of its N–H with the face's O–H group", "lengths_at_its_top_Å": {"N–H, parting": 1.34, "O–H, parting": 1.34, "Si–N, forming": 1.85, "H–O, forming": 1.18}, "desorption_barrier_of_the_by_product_eV": {"r²SCAN+rVV10": 0.5, "rev-vdW-DF2": 0.38, "optB88-vdW": 0.46, "HSE06-D3(BJ)": 0.39, "ωB97M-V": 0.47, "spread": "0.12 eV (24%)"}, "vibrations": "calculated", "log10_prefactor_per_second_at_400_C": 11.8, "notes_on_the_results": {"doubts": ["An approximate top stands in for its transition state, so its rate is rough.", "Its top is a saddle that a separate search of ours found, and wasn't converged again here."]}}, "other_reactions": [{"equation": "aniline → NHPh* + H*, by N–H scission, opening one of the face's Si–O bonds", "r²SCAN+rVV10": {"reaction_energy_eV": -0.46}, "notes_on_the_results": {"doubts": ["At 400 °C its product mostly falls back."]}}]}}, "inhibitor_layers": {"TiN(100)": {"form": "a layer of C₆H₆N from aniline, held by N–Ti bonds (aniline → C₆H₆N* + ½ H₂)", "doubts": ["Some of these results are doubtful; see the notes after them."], "molecules_in_the_cell": 8, "height_Å": 6.5, "bonds_to_the_face": {"N–Ti": {"for_each_molecule": 1.0, "mean_Å": 1.97}}, "share_of_the_face_hidden_from_above": 0.92, "widest_opening_from_above_Å": 0.9, "widest_opening_with_one_missing_Å": 2.0, "energy_of_adding_the_first_eV": {"r²SCAN+rVV10": -1.27, "rev-vdW-DF2": -0.99, "optB88-vdW": -1.19, "spread": "0.28 eV (22%)"}, "loss_by_H₂": {"equation": "C₆H₆N* + H₂ → aniline + H*", "note": "In r²SCAN+rVV10 its top is crossed far faster than this, and the rate is set by the escape of what leaves.", "reaction_energy_with_the_by_product_adsorbed_eV": {"r²SCAN+rVV10": -0.02, "rev-vdW-DF2": 0.06, "optB88-vdW": 0.09, "spread": "0.11 eV"}, "reaction_energy_with_the_by_product_in_the_gas_eV": {"r²SCAN+rVV10": 1.66, "rev-vdW-DF2": 1.6, "optB88-vdW": 1.86, "spread": "0.26 eV (16%)"}, "vibrations": "calculated", "log10_rate_per_molecule_per_second": {"r²SCAN+rVV10": [-7.4, -1.6], "rev-vdW-DF2": [-6.9, -3.4, -1.2], "optB88-vdW": [-9.4, -5.4, -2.8]}}, "notes_on_the_results": {"doubts": ["The program warned of the cell with 4 molecules (density in vacuum).", "The program warned of the cell with 5 molecules (density in vacuum).", "The program warned of the cell with 6 molecules (density in vacuum).", "The program warned of the cell with 7 molecules (density in vacuum).", "The program warned of the cell with 8 molecules (density in vacuum).", "The program warned of the cell with 9 molecules (density in vacuum).", "The program warned of the layer with a hole (density in vacuum)."]}}, "SiO₂": {"form": "a layer of C₆H₆N from aniline, held by N–Si bonds, in place of some of the face's OH (aniline + OH* → C₆H₆N* + H₂O)", "molecules_in_the_cell": 5, "molecules_per_nm2": 3.4, "height_Å": 3.9, "bonds_to_the_face": {"N–Si": {"mean_Å": 1.7}}, "hydrogen_bonds": {"the face's O–H to its N": {"for_each_molecule": 0.2, "mean_Å": 1.78}, "its N–H to the face's O": {"for_each_molecule": 0.2, "mean_Å": 2.17}}, "share_of_the_face_hidden_from_above": 0.81, "widest_opening_from_above_Å": 3.2, "widest_opening_with_one_missing_Å": 4.3, "energy_of_adding_the_first_eV": {"r²SCAN+rVV10": 0.11, "rev-vdW-DF2": 0.12, "optB88-vdW": -0.07, "HSE06-D3(BJ)": -0.05, "ωB97M-V": 0.0, "spread": "0.19 eV (173%)"}, "notes_on_the_results": {"doubts": ["By r²SCAN+rVV10 this form wouldn't be taken up in 100 s at 100 Pa and then stay for a second, between 100 and 300 °C, so the layer may not form.", "At 200 °C, with the inhibitor at 100 Pa and what it gives off at 0.1 Pa, this layer's free energy is about 0.4 eV a cell above that of a layer of 1 molecule, by r²SCAN+rVV10 and a lone molecule's thermal terms. So it would fill only with more of the inhibitor, or less of that gas."]}}}, "precursor_on_a_full_layer": {"TiN(100)": {"cell": "1.78 nm², with 264 atoms in the slab and its layer, 2×2 k-points and a cutoff of 540 eV", "doubts": ["Some of these results are doubtful; see the notes after them."], "whole_molecule": {"held_by": "the charge that it has traded with the surface, with no bond or hydrogen bond, going by distances", "shortest_distances_Å": {"its Mo to an inhibitor's H": 3.09}, "height_of_its_Mo_above_the_undisturbed_layer's_highest_heavy_atom_Å": 2.5, "bader_charge_of_the_bound_molecule_e": -0.75, "binding_energy_eV": {"r²SCAN+rVV10": -1.44, "rev-vdW-DF2": -1.13, "optB88-vdW": -1.37, "spread": "0.31 eV (22%)"}, "vibrations": "estimated", "desorption": {"log10_prefactor_per_second_at_400_C": 16.6, "log10_rate_constant_per_second": {"r²SCAN+rVV10": [4.1, 6.9, 8.6], "rev-vdW-DF2": [7.1, 9.2, 10.6], "optB88-vdW": [4.7, 7.4, 9.0], "spread": [3.0, 2.3, 2.0]}}}, "other_reactions": [{"equation": "MoOCl₄ → MoOCl₃* + Cl*, where the product has changes beyond this equation (1 more Cl parted from the Mo)", "doubts": ["Some of these results are doubtful; see the notes after them."], "r²SCAN+rVV10": {"reaction_energy_eV": -1.11}, "notes_on_the_results": {"doubts": ["At 400 °C its product mostly falls back.", "Its saddle wasn't followed down to the reactants and the products.", "Other bonds changed too, or an inhibitor was pushed up, and the energies include that."]}}], "notes_on_the_results": {"doubts": ["The bound precursor is partly or wholly an ion, with no bond to the face or the layer. Such ions repel, so this binding holds only for about one to a cell, and doesn't show that they would fill the sites. No hybrid checked that transfer of charge, which semilocal functionals tend to overstate."]}}, "SiO₂": "It wasn't calculated, since this layer isn't shown to stay at any of these temperatures, by any of the methods."}, "precursor_on_a_layer_with_one_molecule_missing": {"TiN(100)": {"cell": "1.78 nm², with 251 atoms in the slab and its layer, 2×2 k-points and a cutoff of 540 eV", "not_searched": ["No further reaction was searched, since in the learned potential the precursor reacts freely with the face itself."], "whole_molecule": {"held_by": "bonding of its O to the face's Ti, bonding of its Cl to the face's Ti, bonding of its Mo to the face's N, hydrogen bonding of its O to an inhibitor's H and hydrogen bonding of its Cl to an inhibitor's H", "shortest_distances_Å": {"its O to the face's Ti": 1.91}, "bader_charge_of_the_bound_molecule_e": -1.67, "binding_energy_eV": {"r²SCAN+rVV10": -4.21, "rev-vdW-DF2": -3.58, "optB88-vdW": -3.89, "spread": "0.63 eV (15%)"}, "vibrations": "estimated", "desorption": {"log10_prefactor_per_second_at_400_C": 18.9, "log10_rate_constant_per_second": {"r²SCAN+rVV10": [-21.0, -12.1, -6.4], "rev-vdW-DF2": [-14.8, -7.3, -2.5], "optB88-vdW": [-17.8, -9.6]}}}, "fastest_reaction_by_r²SCAN+rVV10_at_400_C": {"equation": "MoOCl₄ → MoOCl₃* + Cl*", "doubts": ["Some of these results are doubtful; see the notes after them."], "sort": "scission of its Mo–Cl bond", "lengths_at_its_top_Å": {"Mo–Cl, parting": 3.61}, "reaction_energy_eV": {"r²SCAN+rVV10": -3.73, "rev-vdW-DF2": -2.98, "optB88-vdW": -3.38, "spread": "0.75 eV (20%)"}, "vibrations": "from the clean face and estimated", "log10_prefactor_per_second_at_400_C": 13.2, "notes_on_the_results": {"doubts": ["By r²SCAN+rVV10 at 400 °C its product mostly falls back, so its rate rests on the assumed further step, and would be higher if that is quicker."]}}}, "SiO₂": "It wasn't calculated, since this layer isn't shown to stay at any of these temperatures, by any of the methods."}, "comparison": {"about": "These are calculated steps on ideal slabs, and no forecast of whether or where a film grows, even where the methods agree. A rule that we built on such steps called 22 of 50 published cases of selective deposition rightly (44%), where always saying “no selectivity” gets 25. What follows comes from the same states as the rates above. The precursor's uptake is how often an empty site gains it for at least a second. Where the bound molecule stays that long, every collision is assumed to count, less any that a calculated saddle before that state turns back. Otherwise it's the collisions times the chance of its likeliest reaction that leaves its central atom there. It has a range where a product can fall back or carry that atom off, or where the whole molecule, if it ignored its neighbours, would fill most sites but leaves within a second, as the further step that uses that state up takes a second or no time. Where r²SCAN+rVV10 has a by-product leave within that second, its calculated exit is the further step, and gives no range. By our own criterion the inhibitor stays where a lone molecule takes the layer's form within 100 s at 100 Pa, and then can't return to the gas within a second. A form that loses an H to a metal, or an acidic one to a bare metallic nitride's N or a metal's adsorbed O (whose hop to the metal is assumed), stays instead unless it's over 0.2 eV uphill in free energy, with that H adsorbed or gone as H₂ at 0.1 Pa, and always where we lack the H's energy. The layer is then taken to be complete, unless heat removes one of its molecules, or takes one over the top of a scission on a metal (other than a β hydrogen's), within a second, which may only thin it, and the precursor then has no rate. Nor has it where a form that wouldn't last crosses such a top, or loses one of two fragments other than H, sooner than it returns to the gas. Otherwise, where no form stays the surface is taken to be clean, though a few molecules may still break there, and where only another form does, whose layer wasn't calculated, the precursor has no rate. A layer is full by our own cut-off on what a further molecule gains, and a missing molecule's site is as it was before the inhibitor came. Further bonds, cross-links and reactions of a molecule's leftover ligands are left out, and only a few sorts of loss were searched. A form that has given off a by-product is assumed not to return, though on a hydroxylated oxide it might, by taking a neighbouring OH's proton.", "the_inhibitor's_fate": {"TiN(100)": {"note": "These leave out its decomposition, which has no calculated rate.", "r²SCAN+rVV10": ["stays unless it decomposes", "stays unless it decomposes", "stays unless it decomposes"], "rev-vdW-DF2": ["stays unless it decomposes", "stays unless it decomposes", "stays but may not fill its layer"], "optB88-vdW": ["stays unless it decomposes", "stays unless it decomposes", "stays unless it decomposes"]}, "SiO₂": {"r²SCAN+rVV10": ["reacts too slowly to stay", "reacts too slowly to stay", "reacts too slowly to stay"], "rev-vdW-DF2": ["reacts too slowly to stay", "reacts too slowly to stay", "reacts too slowly to stay"], "optB88-vdW": ["reacts too slowly to stay", "reacts too slowly to stay", "reacts too slowly to stay"], "HSE06-D3(BJ)": ["reacts too slowly to stay", "reacts too slowly to stay", "reacts too slowly to stay"], "ωB97M-V": ["reacts too slowly to stay", "reacts too slowly to stay", "reacts too slowly to stay"]}}, "log10_of_the_precursor's_uptake_on_TiN(100)_over_that_on_SiO₂": {"without the inhibitor": {"r²SCAN+rVV10": [2.7, 3.3], "optB88-vdW": [2.8, 3.0]}}, "at_400_C": {"the inhibitor": "By r²SCAN+rVV10, on TiN(100) the inhibitor stays unless it decomposes, and on SiO₂ it reacts too slowly to stay. On TiN(100) the layer's form lasts only if the H that it loses is carried off. On TiN(100) no rate is given for the layer's loss by heat. On SiO₂ the inhibitor would react in about 10^3.9 s, so a longer dose or a slightly lower barrier would leave some of it. On SiO₂ the inhibitor's own barrier is rough, as its top is no saddle.", "without the inhibitor": "By r²SCAN+rVV10, on TiN(100) the precursor binds by 6.1 eV and stays, and is assumed to be taken up at every collision, which is an upper limit, as any barrier on its way in is left out. On TiN(100) its bound state already has a bond far longer than in the gas, and so is partly reacted. On SiO₂ the precursor is taken up by reacting (O–H* + MoOCl₄ → O–MoOCl₃* + HCl), at about 10^1 s⁻¹. On SiO₂ that reaction may have an easier way than the one that is given, so the rate may be too low. Its calculated uptake is at least tenfold faster on TiN(100) by all 3 methods. It's over 1 s⁻¹ on both by all 3 methods."}}, "run_times": {"about": "Measured hours of all the calculations that this pair draws on, most of which other records share. A card is a GPU.", "programs": ["dft", "dft", "PET-MAD-S 1.6.0", "dft-python", "simple-dftd3 1.7"], "r²SCAN+rVV10": {"core_hours": 1400.16}, "rev-vdW-DF2": {"core_hours": 145.62}, "optB88-vdW": {"core_hours": 160.68}, "HSE06-D3(BJ)": {"core_hours": 3.73, "card_hours": 0.12}, "ωB97M-V": {"core_hours": 10.46, "card_hours": 0.24}, "searches, and other runs": {"core_hours": 681.3, "card_hours": 0.23}}}